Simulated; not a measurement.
{"formula": "Ba2NiZrS5", "space_group": "Cmc2_1", "property": "band gap and magnetic moments under pressure", "method": {"name": "r²SCAN+rVV10, from cells of slightly less and more volume with the shape and atoms relaxed, at 0 K", "program": "dft", "known_error": "In our tests of r²SCAN on nine mostly stiff crystals without moments, the gap's dE/d ln V was on average 1.0 eV from the measured one and its dE/dP 7 meV per GPa, though a soft crystal's error per GPa can be many times that, and those tests say nothing of a magnet's slopes."}, "notes": ["The remaining notes are on the crystal's structure and ground state.", "r²SCAN's large moments can open a gap in a chalcogenide or pnictide of Fe, Co or Ni that is really a metal, as FeSe is, though a real gap may also be over twice as wide.", "r²SCAN+rVV10 can choose the wrong magnetic order, or give one to a crystal that really has none."], "structure": {"cell": {"a": 4.028, "b": 17.356, "c": 12.574}, "sites": [["Ba", "4a", 0, 0.1223, 0], ["Ba", "4a", 0, 0.1184, 0.364], ["Ni", "4a", 0, 0.4375, 0.1098], ["Zr", "4a", 0, 0.1964, 0.6922], ["S", "4a", 0, 0.0466, 0.6879], ["S", "4a", 0, 0.3019, 0.3254], ["S", "4a", 0, 0.3101, 0.053], ["S", "4a", 0, 0.3392, 0.6825], ["S", "4a", 0, 0.4972, 0.9505]], "relaxed_in": "r²SCAN+rVV10", "starting_structure": "a calculated one from the Alexandria database"}, "values": {"gap_slope_with_pressure_meV_per_GPa": -50.1, "gap_slope_with_log_volume_eV": 2.4, "least_direct_gap_slope_with_log_volume_eV": 2.0, "log_moment_slope_with_log_volume": 0.24, "hydrostatic_bulk_modulus_GPa": 47.9}, "ground_state": {"method": "r²SCAN+rVV10", "program": "dft", "energy_above_hull_meV_per_atom": 55, "band_gap_eV": 0.33, "magnetic_order": "antiferromagnetic"}, "notes_on_the_results": {"notes": ["With 1% less and more volume (steps of 0.01 in ln V), and the shape and atoms relaxed, in the same magnetic order, the pressure changes by +0.49 and −0.47 GPa, which is a bulk modulus of 47.9 GPa. Each 1% of volume changes a by 0.17%, b by 0.46% and c by 0.37%.", "The r²SCAN+rVV10 gap changes by −24 meV when squeezed and by +24 meV when stretched, so dE/d ln V is 2.40 eV and dE/dP is −50.1 meV per GPa.", "The least direct gap changes by −20 meV when squeezed and by +20 meV when stretched, so its dE/d ln V is 2.00 eV and its dE/dP is −41.7 meV per GPa.", "The integral of the spin density's size, which is 0.21 μB per atom, changes by −0.24% when squeezed and by +0.24% when stretched, so d ln m/d ln V is 0.24."]}, "run_times": {"this_property": ["r²SCAN+rVV10 relaxation in a fixed cell, 9 runs (36 atoms, 48 k-points, spin-polarised): from 1.9 min (3 steps) to 7.0 min (6 steps) on 16 vCPUs, summing to 34 min.", "r²SCAN+rVV10 single point with band energies, 3 runs (36 atoms, 48 k-points, bands at 23 k-points, spin-polarised): 63 s to 2.1 min each on 16 vCPUs, summing to 4.4 min.", "Together these used 10 vCPU-hours."]}}